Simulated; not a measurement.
{"formula": "Rb3GdO3", "space_group": "C2/m", "property": "relaxed structure and formation energy", "method": {"name": "r²SCAN+rVV10", "program": "dft"}, "notes": ["A learned potential took the relaxation's first steps, and DFT finished it. No distortion of lower symmetry was looked for, except any that an order of spins or orbitals brings, so the crystal may be unstable against one.", "The hull is built from a list of measured and predicted phases of these elements, in the same method. Most of those were relaxed by a learned potential and then loosely by DFT, which in a few left the potential's cell as it was.", "A label such as Rb1 counts that element's sites, in the structure's order.", "The formation energy is relative to bcc Rb, ferromagnetic hcp Gd and O₂ molecules.", "The gap in r²SCAN+rVV10 is typically 20 to 30% too narrow, by our tests.", "r²SCAN+rVV10 can choose the wrong magnetic order, or give one to a crystal that really has none."], "structure": {"cell": {"a": 7.73, "b": 12.125, "c": 7.11, "beta": 98.82}, "sites": [["Rb", "4g", 0, 0.1995, 0], ["Rb", "4h", 0, 0.2546, 0.5], ["Rb", "4i", 0.3585, 0, 0.1354], ["Gd", "4i", 0.1865, 0, 0.6444], ["O", "4i", 0.0932, 0, 0.3297], ["O", "8j", 0.1829, 0.3576, 0.2323]], "relaxed_in": "r²SCAN+rVV10", "before_relaxation": {"source": "a calculated one, made by putting other elements into a structure from the Materials Project or the Crystallography Open Database and relaxing it with the learned potential PET-OMat", "space_group": "C2/m", "cell": {"a": 7.796, "b": 12.533, "c": 7.334, "beta": 98.78}, "sites": [["Rb", "4g", 0, 0.208, 0], ["Rb", "4h", 0, 0.2588, 0.5], ["Rb", "4i", 0.3576, 0, 0.1393], ["Gd", "4i", 0.1839, 0, 0.6464], ["O", "4i", 0.0984, 0, 0.3393], ["O", "8j", 0.1846, 0.36, 0.2342]]}}, "values": {"formation_energy_eV_per_atom": -2.074, "energy_above_hull_meV_per_atom": 80, "cohesive_energy_eV_per_atom": 4.26, "band_gap_eV": 2.35, "gap_is_direct": true, "least_direct_gap_eV": 2.35, "density_g_per_cm3": 4.66, "volume_Å3_per_atom": 23.52, "magnetic_order": "antiferromagnetic", "kind_of_order_is_decided_in_this_method": true, "net_moment_μB_per_formula_unit": 0.0, "dimensions_of_bonding": 3, "is_polar": false, "nearest_neighbours_Å": {"Gd–O": 2.12, "Rb–O": 2.64}, "neighbours": {"Rb1": "6 O (2 at 2.77, 2 at 3.23 and 2 at 3.37 Å, the nearest two 93° apart)", "Rb2": "6 O (2 at 2.83, 2 at 3.17 and 2 at 3.43 Å, the nearest two 128° apart)", "Rb3": "5 O (1 at 2.64, 2 at 3.04 and 2 at 3.11 Å) [distorted RbO₅ square pyramid]", "Gd": "4 O (2 at 2.12, 1 at 2.20 and 1 at 2.24 Å) [GdO₄, with angles of 85, 109, 112 and 118°]", "O1": "2 Gd at 2.20 and 2.24 Å (95° apart) and 5 Rb (1 at 2.64, 2 at 3.37 and 2 at 3.43 Å)", "O2": "1 Gd at 2.12 Å and 6 Rb at 2.77 to 3.23 Å"}, "shortest_distances_of_other_pairs_Å": {"Rb–Rb": 3.13, "Gd–Gd": 3.27, "Rb–Gd": 3.49}, "lowest_mixture_of_other_formulas": [{"formula": "RbGdO2", "space_group": "R-3m", "share_of_atoms": 0.571, "formation_energy_eV_per_atom": -2.928, "structure_is_from": "the Materials Project"}, {"formula": "Rb2O", "space_group": "Fm-3m", "share_of_atoms": 0.429, "formation_energy_eV_per_atom": -1.123, "structure_is_from": "the Materials Project"}], "energy_above_that_mixture_meV_per_atom": 80}, "notes_on_the_results": {"notes": ["Through its 4 O, Gd shares an edge with 1 Gd. That count leaves out Rb.", "Another structure of this formula, one built by analogy in space group P2_1/c, lies 13 meV per atom below the crystal. That structure has a formation energy of −2.087 eV per atom and 23.6 Å³ per atom, and is listed with 28 atoms in its primitive cell. On its own mesh of k-points, that structure's gap is 2.5 eV in r²SCAN+rVV10 (a full calculation may find another magnetic order, and a gap that differs by about 1 eV).", "The relaxed crystal is itself among the listed phases, one built by analogy.", "The band gap is direct, at Γ."], "on_the_method": {"known_error": "On compounds with a large volume per atom in our tests, it missed measured formation enthalpies by 0.06 eV per atom and volumes by 1.7% on average. Its competing phases and elements may have used any of our builds. Put on one zero, their energies agreed within 0.13 meV per atom in nine of ten, but about one magnetic run in fifty ended in another state."}}, "run_times": {"relaxation_and_ground_state": ["r²SCAN+rVV10 single point, 8 runs (14 atoms, spin-polarised): from 8 s (30 k-points, light settings) to 1.7 min (120 k-points) on 4 vCPUs, summing to 4.0 min.", "r²SCAN+rVV10 single point, 11 runs (spin-polarised, light settings): from 5 s (14 atoms, 48 k-points) to 19 s (28 atoms, 18 k-points) on 16 vCPUs (Intel Xeon), summing to 1.9 min.", "r²SCAN+rVV10 relaxation (14 atoms, 30 k-points, spin-polarised, 6 steps): 57 s on 4 vCPUs (Intel Xeon Platinum 8375C).", "r²SCAN+rVV10 single point with band energies, 2 runs (14 atoms, 120 k-points, spin-polarised): 1.8 min (bands at 22 k-points) and 2.8 min (bands at 76 k-points) on 4 vCPUs (Intel Xeon 6975P-C).", "Together these used 69 vCPU-minutes."]}}